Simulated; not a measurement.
{"formula": "CeMn(PO4)2", "space_group": "P-3m1", "property": "effective masses", "method": {"name": "r²SCAN+U without spin–orbit coupling or phonons, as the bare bands' conductivity masses, averaged over each edge's carriers at 300 K", "program": "The DFT code and BoltzTraP2 26.3.1"}, "notes": ["A carrier's mass is the harmonic mean over directions.", "The distance to the next band is the least at one k-point, among the states within 0.1 eV of the edge.", "A density-of-states mass is that of one band with both spins which would hold as many carriers.", "The moments are held in their order, which a real crystal may have lost at 300 K. Another order, even of nearly the same energy, can halve or double a heavy mass.", "Values are capped at 50 mₑ. A heavier mass is only rough, and the interpolation's noise can make it far too light.", "These masses can depend strongly on the U, and with the same U two codes differed by a quarter in one of our tests. Real carriers in such a crystal may hop as small polarons, which are left out.", "The remaining notes are on the crystal's structure and ground state.", "In our tests on oxides of divalent Mn or Ni, the gap in r²SCAN with a U was mostly too narrow, by up to 1.8 eV.", "r²SCAN+U can choose the wrong magnetic order, or give one to a crystal that really has none."], "caution": "Some of these results are doubtful; see the notes after them.", "structure": {"cell": {"a": 5.126, "c": 6.787}, "sites": [["Ce", "1a", 0, 0, 0], ["Mn", "1b", 0, 0, 0.5], ["P", "2d", "1/3", "2/3", 0.2047], ["O", "2d", "1/3", "2/3", 0.9797], ["O", "6i", 0.1692, 0.8308, 0.2762]], "relaxed_in": "r²SCAN+U (U = 1 eV on Ce and 1.7 eV on Mn)", "starting_structure": "a calculated one from the Alexandria database"}, "values": {"electron_mass_mₑ": 38, "electron_masses_by_direction_mₑ": {"in the ab plane": 27, "along c": "over 50"}, "electron_density_of_states_mass_mₑ": 15, "effective_density_of_conduction_states_at_300_K_per_cm3": 1.4e+21, "conduction_bottom_at": "A", "distance_to_the_next_conduction_band_of_its_spin_eV": 0.0, "distance_to_the_conduction_bottom_of_the_other_spin_eV": 0.18, "hole_mass_mₑ": 3.9, "hole_masses_by_direction_mₑ": {"in the ab plane": 3.6, "along c": 4.8}, "hole_density_of_states_mass_mₑ": 5.9, "effective_density_of_valence_states_at_300_K_per_cm3": 3.6e+20, "valence_top_at": "M", "distance_to_the_next_valence_band_of_its_spin_eV": 0.0, "distance_to_the_valence_top_of_the_other_spin_eV": 0.96}, "ground_state": {"method": "r²SCAN+U", "program": "dft", "energy_above_hull_meV_per_atom": 94, "magnetic_order": "ferromagnetic"}, "notes_on_the_results": {"notes": ["Electrons, whose edge lies at A: 27.1 mₑ in the ab plane and 210 along c, with a harmonic mean of 38.1. Their density-of-states mass, that of one band with both spins which would hold as many carriers as all their valleys do, is 14.9 mₑ. At the edge's own wavevector, the next band of its spin lies 0.10 eV higher. Among the states within 0.1 eV of the edge, that vertical distance falls to zero. The other spin's edge lies about 0.18 eV higher.", "The gap of these bands, 0.20 eV, is well under HSE06's, 1.11, so their edges may be other states than the real ones, or have other shapes.", "The real crystal may be a metal, without these band edges.", "The conduction band may be cerium's 4f, which r²SCAN misplaces.", "The remaining notes are on the crystal's structure and ground state.", "Another structure of this formula, one from Alexandria in space group P-1, lies 33 meV per atom below the crystal."], "on_the_method": {"known_error": "We have no test on magnets or on bands as narrow as its electrons' and holes', whose masses depend strongly on the functional and the U, and whose real carriers often hop as small polarons."}}, "run_times": {"this_property": ["r²SCAN+U single point with band energies, 4 runs (12 atoms, 8×8×8 k-mesh, spin-polarised): from 32 s (bands at 50 k-points) to 66 s (bands at 320 k-points) on 16 vCPUs (Intel Xeon), summing to 3.1 min.", "BoltzTraP2, band interpolation and Boltzmann transport (12 atoms, 15 bands, 227 irreducible k-points): 9 s on 4 vCPUs (Intel Xeon).", "Together these used 50 vCPU-minutes."]}}